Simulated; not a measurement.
{"film": "amorphous In–Zn oxide (In:Zn = 5:1)", "defect": "an oxygen vacancy", "method": "Plane-wave PAW DFT in VASP 6.6.1, with the potentials In_d, Ga_d_GW, Zn, O and H, at 450 eV, in a periodic amorphous cell of about 72 metal atoms, made self-consistent at the one k-point (¼, ¼, ¼). Each run begins with a rough one in PBEsol, which in a charged cell gives a BRMIX warning, as it starts from neutral atoms. Every run is a single point at a structure that r²SCAN relaxed in our DFT code, in a cell that a learned potential had quenched. A defect's structure is a minimum from a search about one site. It needn't be the lowest there, nor its charge the stable one. The cell has one defect for about 100 O, and a uniform background cancels any charge. Its O are matched to the perfect film's by the least movement, which also names any vacant site, and a distance from the defect is from the nearest of that site and its H. r²SCAN and LAK are meta-GGAs, and HSE06 is a screened hybrid. A quadrupole coupling, as NMR sees it, is C_Q = eQV_zz/h, where V_zz is the largest principal value in size of the electric field gradient at the nucleus, with the atoms at rest and no spin. η is that tensor's asymmetry, from 0 to 1, and near 1 the sign of C_Q means little. Q is 2.85783 for ²H, −25.58 for ¹⁷O, 772 for ¹¹⁵In, 107 for ⁷¹Ga and 122 for ⁶⁷Zn, in mb (Pyykkö, Mol. Phys. 116, 1328, 2018), the last good to 8%. The cores are frozen, so their polarisation is left out. The atoms described are any H, any hydroxyl's O, the nearest metal to any H on metal and, where electrons are trapped, the nearby metal or pair of metals whose spheres gain most s electrons in r²SCAN. Beside an H, those must also match the metals that hold the electrons in our DFT code. If that leaves no O or no metal, the most changed one is added, which is that within 4 Å whose 1s level the defect moves most, up or down. In, Ga and Zn count as bonded to O within 2.65, 2.35 and 2.5 Å, and to H within 2.45, 2.2 and 2.25, and H to O within 1.3.", "film's_making": "The film is modelled by 7 cubic, periodic and stoichiometric cells of 174 atoms, with no surface and no hydrogen of their own. A learned potential cooled each from a melt, at 30 K/ps from 1,900 to 700 K, at no pressure. Most compositions were cooled more slowly, but those like this one then tend to crystallise. 1 more of this film's cells was dropped for beginning to crystallise. r²SCAN relaxed the cells to zero pressure, though a cube keeps a shear stress of about 1 GPa, and aged them: it put a vacancy (neutral, and +2) or a proton at each O, or a hydride beside each metal atom, relaxed, undid that and relaxed again, and kept any form that was over 0.04 eV lower with no O–O or metal–metal bond. A wider search can still find lower ones. A sputtered or ALD film isn't made so, and its structure may differ.", "known_errors": "Against PySCF's r²SCAN with all electrons in 11 small molecules, the gradients at In, Ga and Zn were on average 10 to 12% too small with the usual potentials, and 2 to 4% with semicore ones, which free the next s and p shells. With either they were about 4% too small at O, and 3% too large at H. In four cells of amorphous InGaZnO₄, semicore potentials raised In's by 10%, Ga's by 9% and Zn's by 4%. No value here is corrected for that. In five defects' cells with the usual potentials, a cutoff of 600 eV or four k-points moved an element's in r²SCAN by under 1% on average. No larger cell was tried, and no second code has repeated a film.", "lab_check": "Against seven measured couplings of Zn, Ga and O in crystalline oxides and hydroxides, r²SCAN's median miss was 20%, which misses our bar of 15%, LAK's 20% and HSE06's 18%. r²SCAN's were 20 to 26% too small at three Ga, 43% at the one Zn, and up to 17% too large at three O. With semicore potentials, which we tried afterwards, its median miss was 18%. We found none at In or H, or in a film.", "series": "Quadrupole couplings: oxygen vacancies in amorphous In–Zn oxide (In:Zn = 5:1)", "cell": {"name": "cell 2, site 136, from a later search", "atoms_with_no_defect": "In60 Zn12 O102", "side_Å": 13.31, "film's_density_g/cm³": 6.63}, "charge": "+2", "metals_about_the_vacant_site_in_the_perfect_film": "InZn2", "atoms_within_4_Å_of_the_defect_or_described_below,_by_their_numbers_in_this_cell,_xyz_in_Å": "the vacant site: 0.00 0.00 0.00; O 128: -1.48 0.44 0.47; Zn 64: -0.57 -1.04 1.65; Zn 70: -1.64 -0.31 -1.35; In 50: -0.18 1.80 1.39; O 88: 0.52 -2.34 0.96; O 79: -0.15 0.33 2.98; O 123: -2.39 -1.89 -0.36; O 115: -0.32 3.12 -0.28; O 141: 1.60 1.19 -2.53; Zn 66: -0.78 -3.12 -0.32; O 111: 2.82 1.87 -0.16; O 91: -1.13 -1.25 -2.98; In 33: 1.41 2.94 -1.41; In 39: 0.93 -1.59 -3.18; In 12: -3.47 -0.61 1.05; O 75: -2.24 -1.46 2.57; O 106: 1.51 2.67 2.15; O 169: 2.79 -1.43 -2.09; O 96: 0.62 -3.26 -1.80; O 83: -2.70 0.97 -2.49; In 13: 3.46 0.49 -1.53", "about_this_form": ["A wider search in r²SCAN has since found a lower form at this site and charge."], "nuclei": [{"nucleus": "¹⁷O of atom 128", "is": "the most changed O within 4 Å", "neighbours_(and_how_many_O_each_metal_has)": "Zn at 1.97 Å (4 O), In at 2.10 Å (5 O), Zn at 2.10 Å (4 O), In at 2.33 Å (6 O)", "from_the_defect_Å": 1.61, "in_the_perfect_film": "In at 2.18 Å (6 O), In at 2.18 Å (6 O), In at 2.39 Å (6 O), In at 2.50 Å (6 O)", "moved_from_there_Å": 1.51, "in_the_perfect_film_in_r²SCAN": {"C_Q_MHz": 4.4, "η": 0.62}, "C_Q_MHz": {"r²SCAN": -2.51, "LAK": 2.44, "HSE06": -2.74}, "η": {"r²SCAN": 0.98, "LAK": 0.83, "HSE06": 0.87}}, {"nucleus": "⁶⁷Zn of atom 70", "is": "the most changed metal within 4 Å", "neighbours": "O at 1.95, 1.97, 2.01 and 2.02 Å; nearest metal Zn at 3.01 Å", "from_the_defect_Å": 2.14, "in_the_perfect_film": "O at 1.93, 2.00, 2.03 and 2.07 Å; nearest metal Zn at 3.15 Å", "moved_from_there_Å": 0.25, "in_the_perfect_film_in_r²SCAN": {"C_Q_MHz": 19.1, "η": 0.92}, "C_Q_MHz": {"r²SCAN": 33.4, "LAK": 33.9, "HSE06": 33.6}, "η": {"r²SCAN": 0.45, "LAK": 0.44, "HSE06": 0.49}}], "other_atoms_within_4_Å": {"columns": "the atom (and its neighbours), its distance from the defect in Å, C_Q in MHz in the perfect film in r²SCAN, the same here in r²SCAN, LAK and HSE06, and η here in r²SCAN", "rows": ["Zn 64 (4 O) 2.03 28.7 -27.6 -27.8 -29.1 0.53", "In 50 (5 O, was 6 O) 2.29 231 336 331 356 0.45", "O 88 (InZn2) 2.59 4.97 4.22 3.77 4.44 0.92", "O 79 (In3Zn) 3.00 -2.30 2.32 2.00 2.58 0.76", "O 123 (InZn3) 3.07 -3.05 -3.26 -3.14 -3.34 0.29", "O 115 (In3Zn) 3.15 5.14 5.17 4.79 5.47 0.53", "O 141 (In3) 3.22 3.79 3.34 2.92 3.66 0.28", "Zn 66 (4 O) 3.23 10.1 13.2 13.5 13.5 0.69", "O 111 (In3) 3.39 5.13 4.60 4.05 4.97 0.35", "O 91 (In3Zn) 3.42 3.43 3.26 3.11 3.40 0.47", "In 33 (5 O) 3.55 -274 -225 -221 -240 0.82", "In 39 (5 O) 3.67 380 371 366 389 0.31", "In 12 (6 O) 3.67 -152 215 212 226 0.47", "O 75 (In3Zn) 3.71 -1.62 -2.34 -2.31 -2.39 0.41", "O 106 (In3) 3.74 4.36 4.31 4.03 4.54 0.53", "O 169 (In4) 3.76 -2.18 -2.07 -1.82 -2.21 0.78", "O 96 (In3Zn) 3.77 -1.12 -1.01 -0.95 -1.06 0.29", "O 83 (In3Zn) 3.80 -1.43 -1.65 -1.54 -1.76 0.62", "In 13 (5 O) 3.82 191 -177 -174 -185 0.59"]}, "run_times": ["r²SCAN ground state, with core levels and field gradients, in VASP, 2 runs (173 to 174 atoms): 627 to 699 s each on 16 vCPUs (AMD EPYC).", "LAK ground state, with core levels and field gradients, in VASP (173 atoms): 1,010 s on 16 vCPUs (Intel Xeon).", "HSE06 ground state, with core levels and field gradients, in VASP (173 atoms): 3,527 s on 16 vCPUs (Intel Xeon)."]}